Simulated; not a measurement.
{"formula": "Rb2PaSb2S6", "space_group": "C2/m", "property": "magnetic ground state among collinear orders", "method": {"name": "r²SCAN+rVV10", "program": "dft", "known_error": "On compounds of Ce, Yb and the actinides in our tests, it told rightly whether a magnet has a net moment or is an antiferromagnet in 29 of 41, and gave moments to 30 of 43 that have no magnetic order. Its competing phases and elements may have used any of our builds. Put on one zero, their energies agreed within 0.13 meV per atom in nine of ten, but about one magnetic run in fifty ended in another state."}, "notes": ["The moments are spins alone, and a site's is that within a sphere whose radius is about 0.4 of its atom's shortest bond.", "The values with spin–orbit coupling rest on a further run, with no atom moved and the spins started along c. All the others leave it out.", "Few compounds of Pa have been made, so a missing competing phase is likelier than usual.", "A partly filled 5f shell has several states in r²SCAN, and a calculation can end in one that is up to 0.1 eV per atom above the lowest, with another gap and another ranking of the magnetic orders.", "The moments on protactinium are the spins alone, without the orbital moment, which opposes the spin and is usually as large or larger. The real moments on protactinium, and their order, may be quite different, or they may vanish.", "r²SCAN puts the filled 5f levels of protactinium too high and the empty ones too low, so the real gap may be much wider than r²SCAN's.", "With spin–orbit coupling a gap in r²SCAN+rVV10 is usually too narrow, so it needn't be nearer the real one than the gap without."], "caution": "Some of these results are doubtful; see the notes after them.", "structure": {"cell": {"a": 6.98, "b": 12.123, "c": 8.098, "beta": 107.2}, "sites": [["Rb", "4g", 0, 0.1688, 0], ["Pa", "2c", 0, 0, 0.5], ["Sb", "4h", 0, 0.3322, 0.5], ["S", "4i", 0.2635, 0, 0.3085], ["S", "8j", 0.2297, 0.1667, 0.6906]], "relaxed_in": "r²SCAN+rVV10", "starting_structure": "a calculated one from the Alexandria database"}, "values": {"magnetic_order": "ferromagnetic", "kind_of_order_is_decided_in_this_method": false, "net_moment_μB_per_formula_unit": 1.0, "magnetisation_T": 0.036, "site_moments_μB": {"Pa": 0.92}, "with_spin_orbit": {"sizes_of_spin_moments_μB": {"Pa": 0.84}, "net_spin_moment_μB_per_formula_unit": 0.92}, "without_it_on_the_same_k_points": {"sizes_of_spin_moments_μB": {"Pa": 0.92}, "net_spin_moment_μB_per_formula_unit": 1.0}, "list_of_orders": [{"order": "parallel spins", "energy_meV_per_magnetic_atom": 0}, {"order": "spins opposed in none of the Pa–Pa pairs at 6.99 Å and all at 8.10 Å", "energy_meV_per_magnetic_atom": 0.0}, {"order": "spins opposed in 2/3 of the Pa–Pa pairs at 6.99 Å and none at 8.10 Å", "energy_meV_per_magnetic_atom": 0.1}, {"order": "spins opposed in 2/3 of the Pa–Pa pairs at 6.99 Å and all at 8.10 Å", "energy_meV_per_magnetic_atom": 0.1}]}, "ground_state": {"method": "r²SCAN+rVV10", "program": "dft", "energy_above_hull_meV_per_atom": 84}, "notes_on_the_results": {"notes": ["By their coarse meshes of k-points, the list's energies can be several meV off.", "The lowest orders that were compared lie within 1 meV per magnetic atom of each other, so in this method the crystal would order only below about 10 K, if at all, unless other pairs of spins couple more strongly.", "The magnetic order is undecided, since the lowest states are too close to rank with confidence. One of them has opposed spins and no net moment, and the values are for another.", "This is the lowest state found from seven collinear starts. The list's distances and energies, per Pa, are from rougher runs with fewer k-points, on the structure relaxed from parallel spins. With the full k-points, and relaxed only where that promised a gain, the best other state lies within 0.1 meV per Pa of it. The list leaves out the state without moments, which lies at +444."]}}